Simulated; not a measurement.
{"formula": "Y8Ge3PSe4", "space_group": "R-3m", "property": "orbital make-up of the electronic states", "method": {"name": "r²SCAN, with Löwdin's projections of the states", "program": "our DFT code", "known_error": "In our tests on 61 crystals, our DFT code and VASP agreed within 0.05 eV on a centre and 1 point on a share nine times in ten, but another choice of orbitals often changes a share by 10 to 60% of itself, and typically moves a centre by 0.1 eV, or by 0.3 for an early metal's d and 0.7 for a metal's p."}, "notes": ["Our DFT code projects the states on free atoms' orbitals, made orthogonal by Löwdin's method, and our own script averages over energy, so counts and shares are approximate.", "A shell's centre is the mean energy of the middle 80% of its filled states, over all its element's atoms, and its marks are the means around their 10% and 90% points. Its count includes its share of the bonds, so a formally empty shell has one too.", "Energies are from the Fermi level, and states are counted down to −17 eV. A shell may have gaps between its marks, so its centre is a mean and needn't be a level. Weight in a distant band can pull a mark far out, and the centre too.", "Densities of states are of both spins, and are converged to about 5%, except beside narrow peaks and in dips. Those at the Fermi level are averaged over about 0.1 eV, so beside a steep edge they take in its tail.", "The rest of the states lies in shells that aren't named, such as most elements' outer s, or in no orbital, as between the atoms. Most metals' empty p shells aren't projected on, so their neighbours' counts and shares take in part of that weight.", "The d shell of Y is wide enough to take in part of the neighbours' states, so its weight in the filled states and at the Fermi level can be too high.", "These states are calculated without spin–orbit coupling, which would split Se 4p."], "structure": {"cell": {"a": 8.215, "c": 20.287}, "sites": [["Y", "6c", 0, 0, 0.2454], ["Y", "18h", 0.1665, 0.8335, 0.5776], ["Ge", "9d", 0.5, 0, 0.5], ["P", "3b", 0, 0, 0.5], ["Se", "3a", 0, 0, 0], ["Se", "9e", 0.5, 0, 0]], "relaxed_in": "r²SCAN", "starting_structure": "a calculated one from the Alexandria database"}, "values": {"filled_shells": {"Y 4d": {"electrons_per_atom": 2.0, "centre_eV": null, "lower_mark_eV": null, "upper_mark_eV": -0.9}, "Ge 4s": {"electrons_per_atom": 1.3, "centre_eV": -8.2, "lower_mark_eV": -8.5, "upper_mark_eV": -7.2}, "Ge 4p": {"electrons_per_atom": 3.3, "centre_eV": -1.71, "lower_mark_eV": -3.2, "upper_mark_eV": -0.9}, "P 3p": {"electrons_per_atom": 4.0, "centre_eV": -3.05, "lower_mark_eV": -4.1, "upper_mark_eV": -2.1}, "Se 4p": {"electrons_per_atom": 4.7, "centre_eV": -4.39, "lower_mark_eV": -5.3, "upper_mark_eV": -3.2}}, "states_at_the_fermi_level_per_eV_per_atom": 0.16, "mean_states_per_eV_per_atom_in_ranges_from_the_fermi_level": {"−1.5 to 0 eV": 0.35, "−0.3 to 0 eV": 0.15, "0 to 0.3 eV": 0.19, "0 to 1.5 eV": 0.34}, "shares_at_the_fermi_level_percent": {"Y 4d": 78, "Ge 4p": 10, "Se 4p": 6, "P 3p": 1, "the rest": 4}, "states_at_the_fermi_level_per_eV_per_atom_of_its_element": {"Y 4d": 0.24, "Ge 4s": 0.001, "Ge 4p": 0.086, "P 3p": 0.036, "Se 4p": 0.036}}, "ground_state": {"method": "r²SCAN", "program": "our DFT code", "energy_above_hull_meV_per_atom": 2, "magnetic_order": "none"}, "notes_on_the_results": {"notes": ["Part of Y 4d lies far down, among the s bands, which pull its lower mark down to −8.7 eV, and can pull its centre too, which comes out at −3.08 eV, so neither is given as a value.", "Within 1.5 eV of the Fermi level the density of states, per eV and atom and averaged over about 0.1 eV, is highest (1.00) at −1.45 eV. It stays above half of that from −2.12 to −1.23 eV, which reaches beyond those 1.5 eV. Within 1.5 eV of the Fermi level it is lowest (0.072) at −0.50 eV."]}, "run_times": {"this_property": ["Our DFT code, r²SCAN single point with density of states (16 atoms, 6×6×6 k-mesh, 10×10×10 k-mesh for the density of states): 51 s on 16 vCPUs (AMD EPYC)."]}}